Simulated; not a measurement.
{"series": "exchange with a surface group, as the face changes (reaction: BH₃(g) + H* → BH₂* + H₂(g); crystal: Si; cover of the other sites: H)", "what_changes": "the face", "about": "These values are gathered from the members' own records, and the series may have further members that aren't given here. A pair of members is compared in the methods that have both. The methods disagree on it if two put it in opposite orders, each by more than any stated margin, and it's otherwise too close to tell if one is within that margin. Signs are counted likewise. A percentage is null where the mean size is within the margin. Agreement between methods doesn't show that they're right.", "quantities": [{"quantity": "the largest rise on the whole way from the reactants to the products, any desorption included, in eV", "methods_and_checks": [{"for": ["(001)-2×1 with rebonded SB steps, at a surface Si atom that is rebonded to a step", "(001)-2×1 with unrebonded SB steps, at a surface Si atom at a step's edge", "(110), at a surface Si atom", "(111), at a surface Si atom"], "about": "Plane-wave PAW DFT on slabs in the DFT code, with no zero-point terms. A learned potential proposed the structures, r²SCAN+rVV10 converged them, and any other method is a single point on those. This sort of step hasn't been checked against measurements. Where 17 of our saddles' energies from the gas were set against experiments, mostly for small molecules on silicon and metals, r²SCAN+rVV10 was off by 0.38 eV on average (70% of their mean size), and too low in 16. On the same structures the error was 0.30 eV (55%) in rev-vdW-DF2, 0.28 eV (51%) in RPBE. RPBE has no dispersion term, so can put a state that dispersion binds, as it does a large adsorbed molecule, far too high. The methods' agreement is therefore also counted without it. A value “on a cluster” is a hybrid's on the slab, corrected to the named method on a cluster that is cut from it, and so isn't independent of that hybrid's."}, {"for": ["(001)-2×1, at a surface Si atom"], "about": "Plane-wave PAW DFT on slabs in the DFT code, with no zero-point terms. A learned potential proposed the structures, r²SCAN+rVV10 converged them, and any other method is a single point on those. This sort of step hasn't been checked against measurements. Where 17 of our saddles' energies from the gas were set against experiments, mostly for small molecules on silicon and metals, r²SCAN+rVV10 was off by 0.38 eV on average (70% of their mean size), and too low in 16. On the same structures the error was 0.30 eV (55%) in rev-vdW-DF2, 0.28 eV (51%) in RPBE. RPBE has no dispersion term, so can put a state that dispersion binds, as it does a large adsorbed molecule, far too high. The methods' agreement is therefore also counted without it."}], "members": [{"member": "(001)-2×1 with rebonded SB steps, at a surface Si atom that is rebonded to a step", "note": "Only a later part of the step has a saddle."}, {"member": "(001)-2×1 with unrebonded SB steps, at a surface Si atom at a step's edge", "note": "Only a later part of the step has a saddle."}, {"member": "(001)-2×1, at a surface Si atom", "note": "No path was found."}, {"member": "(110), at a surface Si atom", "note": "No saddle was found. Its own record lists a doubt. Its path starts with one bond already parted, for which no saddle was located.", "r²SCAN+rVV10": 0.87, "CCSD(T) on a cluster": 0.73, "HSE06-D3(BJ)": 0.94, "rev-vdW-DF2": 0.78, "RPBE": 0.64, "ωB97M-V": 0.84}, {"member": "(111), at a surface Si atom", "note": "No saddle was found. Its own record lists a doubt. Its path starts with one bond already parted, for which no saddle was located.", "r²SCAN+rVV10": 0.83, "CCSD(T) on a cluster": 0.67, "HSE06-D3(BJ)": 0.9, "rev-vdW-DF2": 0.74, "RPBE": 0.59, "ωB97M-V": 0.78}], "agreement": {"margin": 0.03, "all methods but CCSD(T) on a cluster and RPBE": {"on_each_member's_sign": {"agree": 2, "disagree": 0}, "on_each_pair's_order": {"agree": 1, "disagree": 0}}, "all methods": {"on_each_member's_sign": {"agree": 2, "disagree": 0}, "on_each_pair's_order": {"agree": 1, "disagree": 0}}, "HSE06-D3(BJ) against r²SCAN+rVV10": {"on_each_member's_sign": {"agree": 2, "disagree": 0}, "on_each_pair's_order": {"agree": 1, "disagree": 0}, "mean_difference": 0.07, "mean_absolute_difference_as_percent_of_the_mean_size": 8.2, "mean_absolute_difference_in_changes_between_members_as_percent_of_their_mean_size": 0.0}, "rev-vdW-DF2 against r²SCAN+rVV10": {"on_each_member's_sign": {"agree": 2, "disagree": 0}, "on_each_pair's_order": {"agree": 1, "disagree": 0}, "mean_difference": -0.09, "mean_absolute_difference_as_percent_of_the_mean_size": 10.6, "mean_absolute_difference_in_changes_between_members_as_percent_of_their_mean_size": 0.0}, "ωB97M-V against r²SCAN+rVV10": {"on_each_member's_sign": {"agree": 2, "disagree": 0}, "on_each_pair's_order": {"agree": 1, "disagree": 0}, "mean_difference": -0.04, "mean_absolute_difference_as_percent_of_the_mean_size": 4.7, "mean_absolute_difference_in_changes_between_members_as_percent_of_their_mean_size": 50.0}, "CCSD(T) on a cluster against r²SCAN+rVV10": {"on_each_member's_sign": {"agree": 2, "disagree": 0}, "on_each_pair's_order": {"agree": 1, "disagree": 0}, "mean_difference": -0.15, "mean_absolute_difference_as_percent_of_the_mean_size": 17.6, "mean_absolute_difference_in_changes_between_members_as_percent_of_their_mean_size": 50.0}, "RPBE against r²SCAN+rVV10": {"on_each_member's_sign": {"agree": 2, "disagree": 0}, "on_each_pair's_order": {"agree": 1, "disagree": 0}, "mean_difference": -0.235, "mean_absolute_difference_as_percent_of_the_mean_size": 27.6, "mean_absolute_difference_in_changes_between_members_as_percent_of_their_mean_size": 25.0}}}, {"quantity": "the adsorption energy, in eV", "methods_and_checks": ["Plane-wave PAW DFT on slabs in the DFT code, with no zero-point terms. A learned potential proposed the structures, r²SCAN+rVV10 converged them, and any other method is a single point on those. This sort of step hasn't been checked against measurements. Where 17 of our saddles' energies from the gas were set against experiments, mostly for small molecules on silicon and metals, r²SCAN+rVV10 was off by 0.38 eV on average (70% of their mean size), and too low in 16. On the same structures the error was 0.30 eV (55%) in rev-vdW-DF2, 0.28 eV (51%) in RPBE. RPBE has no dispersion term, so can put a state that dispersion binds, as it does a large adsorbed molecule, far too high. The methods' agreement is therefore also counted without it. A value “on a cluster” is a hybrid's on the slab, corrected to the named method on a cluster that is cut from it, and so isn't independent of that hybrid's."], "members": [{"member": "(001)-2×1 with rebonded SB steps, at a surface Si atom that is rebonded to a step", "note": "Its own record lists a doubt. Its path starts with one bond already parted, for which no saddle was located.", "r²SCAN+rVV10": -0.84, "CCSD(T) on a cluster": -0.59, "HSE06-D3(BJ)": -0.9, "rev-vdW-DF2": -0.8, "RPBE": -0.49, "ωB97M-V": -0.65}, {"member": "(001)-2×1 with unrebonded SB steps, at a surface Si atom at a step's edge", "note": "Its own record lists a doubt. Its path starts with one bond already parted, for which no saddle was located.", "r²SCAN+rVV10": -0.84, "CCSD(T) on a cluster": -0.61, "HSE06-D3(BJ)": -0.9, "rev-vdW-DF2": -0.79, "RPBE": -0.36, "ωB97M-V": -0.69}, {"member": "(110), at a surface Si atom", "note": "Its own record lists a doubt. Its path starts with one bond already parted, for which no saddle was located.", "r²SCAN+rVV10": -0.82, "CCSD(T) on a cluster": -0.56, "HSE06-D3(BJ)": -0.88, "rev-vdW-DF2": -0.78, "RPBE": -0.43, "ωB97M-V": -0.64}, {"member": "(111), at a surface Si atom", "note": "Its own record lists a doubt. Its path starts with one bond already parted, for which no saddle was located.", "r²SCAN+rVV10": -0.83, "CCSD(T) on a cluster": -0.56, "HSE06-D3(BJ)": -0.88, "rev-vdW-DF2": -0.79, "RPBE": -0.43, "ωB97M-V": -0.65}], "agreement": {"margin": 0.03, "all methods but CCSD(T) on a cluster and RPBE": {"on_each_member's_sign": {"agree": 4, "disagree": 0}, "on_each_pair's_order": {"agree": 0, "disagree": 0, "too_close_to_tell": 6}}, "all methods": {"on_each_member's_sign": {"agree": 4, "disagree": 0}, "on_each_pair's_order": {"agree": 0, "disagree": 3, "too_close_to_tell": 3}}, "HSE06-D3(BJ) against r²SCAN+rVV10": {"on_each_member's_sign": {"agree": 4, "disagree": 0}, "on_each_pair's_order": {"agree": 0, "disagree": 0, "too_close_to_tell": 6}, "mean_difference": -0.0575, "mean_absolute_difference_as_percent_of_the_mean_size": 6.9, "mean_absolute_difference_in_changes_between_members_as_percent_of_their_mean_size": null}, "rev-vdW-DF2 against r²SCAN+rVV10": {"on_each_member's_sign": {"agree": 4, "disagree": 0}, "on_each_pair's_order": {"agree": 0, "disagree": 0, "too_close_to_tell": 6}, "mean_difference": 0.0425, "mean_absolute_difference_as_percent_of_the_mean_size": 5.1, "mean_absolute_difference_in_changes_between_members_as_percent_of_their_mean_size": null}, "ωB97M-V against r²SCAN+rVV10": {"on_each_member's_sign": {"agree": 4, "disagree": 0}, "on_each_pair's_order": {"agree": 0, "disagree": 0, "too_close_to_tell": 6}, "mean_difference": 0.175, "mean_absolute_difference_as_percent_of_the_mean_size": 21.0, "mean_absolute_difference_in_changes_between_members_as_percent_of_their_mean_size": null}, "CCSD(T) on a cluster against r²SCAN+rVV10": {"on_each_member's_sign": {"agree": 4, "disagree": 0}, "on_each_pair's_order": {"agree": 0, "disagree": 0, "too_close_to_tell": 6}, "mean_difference": 0.252, "mean_absolute_difference_as_percent_of_the_mean_size": 30.3, "mean_absolute_difference_in_changes_between_members_as_percent_of_their_mean_size": null}, "RPBE against r²SCAN+rVV10": {"on_each_member's_sign": {"agree": 4, "disagree": 0}, "on_each_pair's_order": {"agree": 0, "disagree": 0, "too_close_to_tell": 6}, "mean_difference": 0.405, "mean_absolute_difference_as_percent_of_the_mean_size": 48.6, "mean_absolute_difference_in_changes_between_members_as_percent_of_their_mean_size": null}}}, {"quantity": "the reaction energy, in eV", "methods_and_checks": [{"for": ["(001)-2×1 with rebonded SB steps, at a surface Si atom that is rebonded to a step", "(001)-2×1 with unrebonded SB steps, at a surface Si atom at a step's edge", "(110), at a surface Si atom", "(111), at a surface Si atom"], "about": "Plane-wave PAW DFT on slabs in the DFT code, with no zero-point terms. A learned potential proposed the structures, r²SCAN+rVV10 converged them, and any other method is a single point on those. This sort of step hasn't been checked against measurements. Where 17 of our saddles' energies from the gas were set against experiments, mostly for small molecules on silicon and metals, r²SCAN+rVV10 was off by 0.38 eV on average (70% of their mean size), and too low in 16. On the same structures the error was 0.30 eV (55%) in rev-vdW-DF2, 0.28 eV (51%) in RPBE. RPBE has no dispersion term, so can put a state that dispersion binds, as it does a large adsorbed molecule, far too high. The methods' agreement is therefore also counted without it. A value “on a cluster” is a hybrid's on the slab, corrected to the named method on a cluster that is cut from it, and so isn't independent of that hybrid's."}, {"for": ["(001)-2×1, at a surface Si atom"], "about": "Plane-wave PAW DFT on slabs in the DFT code, with no zero-point terms. A learned potential proposed the structures, r²SCAN+rVV10 converged them, and any other method is a single point on those. This sort of step hasn't been checked against measurements. Where 17 of our saddles' energies from the gas were set against experiments, mostly for small molecules on silicon and metals, r²SCAN+rVV10 was off by 0.38 eV on average (70% of their mean size), and too low in 16. On the same structures the error was 0.30 eV (55%) in rev-vdW-DF2, 0.28 eV (51%) in RPBE. RPBE has no dispersion term, so can put a state that dispersion binds, as it does a large adsorbed molecule, far too high. The methods' agreement is therefore also counted without it."}], "members": [{"member": "(001)-2×1 with rebonded SB steps, at a surface Si atom that is rebonded to a step", "note": "Its own record lists a doubt.", "r²SCAN+rVV10": -0.75, "CCSD(T) on a cluster": -0.54, "HSE06-D3(BJ)": -0.79, "rev-vdW-DF2": -0.79, "RPBE": -0.49, "ωB97M-V": -0.54}, {"member": "(001)-2×1 with unrebonded SB steps, at a surface Si atom at a step's edge", "note": "Its own record lists a doubt.", "r²SCAN+rVV10": -0.09, "CCSD(T) on a cluster": 0.09, "HSE06-D3(BJ)": -0.06, "rev-vdW-DF2": -0.14, "RPBE": 0.06, "ωB97M-V": 0.08}, {"member": "(001)-2×1, at a surface Si atom", "note": "Its own record lists a doubt.", "r²SCAN+rVV10": -0.14, "HSE06-D3(BJ)": -0.16, "rev-vdW-DF2": -0.24, "RPBE": 0.03, "ωB97M-V": 0.1}, {"member": "(110), at a surface Si atom", "note": "Its own record lists a doubt.", "r²SCAN+rVV10": 0.05, "CCSD(T) on a cluster": 0.18, "HSE06-D3(BJ)": 0.07, "rev-vdW-DF2": 0.01, "RPBE": 0.21, "ωB97M-V": 0.2}, {"member": "(111), at a surface Si atom", "note": "Its own record lists a doubt.", "r²SCAN+rVV10": 0.01, "CCSD(T) on a cluster": 0.1, "HSE06-D3(BJ)": 0.01, "rev-vdW-DF2": -0.04, "RPBE": 0.15, "ωB97M-V": 0.13}], "agreement": {"margin": 0.03, "all methods but CCSD(T) on a cluster and RPBE": {"on_each_member's_sign": {"agree": 1, "disagree": 3, "too_close_to_tell": 1}, "on_each_pair's_order": {"agree": 8, "disagree": 0, "too_close_to_tell": 2}}, "all methods": {"on_each_member's_sign": {"agree": 1, "disagree": 3, "too_close_to_tell": 1}, "on_each_pair's_order": {"agree": 7, "disagree": 0, "too_close_to_tell": 3}}, "HSE06-D3(BJ) against r²SCAN+rVV10": {"on_each_member's_sign": {"agree": 4, "disagree": 0, "too_close_to_tell": 1}, "on_each_pair's_order": {"agree": 10, "disagree": 0}, "mean_difference": -0.002, "mean_absolute_difference_as_percent_of_the_mean_size": 10.6, "mean_absolute_difference_in_changes_between_members_as_percent_of_their_mean_size": 10.3}, "rev-vdW-DF2 against r²SCAN+rVV10": {"on_each_member's_sign": {"agree": 3, "disagree": 0, "too_close_to_tell": 2}, "on_each_pair's_order": {"agree": 10, "disagree": 0}, "mean_difference": -0.056, "mean_absolute_difference_as_percent_of_the_mean_size": 26.9, "mean_absolute_difference_in_changes_between_members_as_percent_of_their_mean_size": 7.4}, "ωB97M-V against r²SCAN+rVV10": {"on_each_member's_sign": {"agree": 2, "disagree": 2, "too_close_to_tell": 1}, "on_each_pair's_order": {"agree": 8, "disagree": 0, "too_close_to_tell": 2}, "mean_difference": 0.178, "mean_absolute_difference_as_percent_of_the_mean_size": 85.6, "mean_absolute_difference_in_changes_between_members_as_percent_of_their_mean_size": 17.1}, "RPBE against r²SCAN+rVV10": {"on_each_member's_sign": {"agree": 2, "disagree": 1, "too_close_to_tell": 2}, "on_each_pair's_order": {"agree": 9, "disagree": 0, "too_close_to_tell": 1}, "mean_difference": 0.176, "mean_absolute_difference_as_percent_of_the_mean_size": 84.6, "mean_absolute_difference_in_changes_between_members_as_percent_of_their_mean_size": 14.9}, "CCSD(T) on a cluster against r²SCAN+rVV10": {"on_each_member's_sign": {"agree": 2, "disagree": 1, "too_close_to_tell": 1}, "on_each_pair's_order": {"agree": 5, "disagree": 0, "too_close_to_tell": 1}, "mean_difference": 0.152, "mean_absolute_difference_as_percent_of_the_mean_size": 67.8, "mean_absolute_difference_in_changes_between_members_as_percent_of_their_mean_size": 16.4}}}]}